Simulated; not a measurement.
{"formula": "Mg2SeBr2", "space_group": "R-3m", "property": "one free layer's structure and bands, and the energy to peel it off the crystal", "method": {"name": "r²SCAN+rVV10, with HSE06 for the gap that is marked so", "program": "dft", "known_error": "In our tests its exfoliation energies lay within the wide scatter of measurements for three crystals and 35% under the one measurement for a fourth, the gaps of 11 monolayers were on average a fifth narrower than tunnelling spectra give on a substrate (which itself narrows them), and the ionisation energies of three dichalcogenides were within 0.15 eV of the usual values on a substrate, so that with the narrow gaps their affinities came out 0.4 to 0.6 eV too large, while wide-gap BN's ionisation energy was 1.5 eV too small. Those tests were all without HSE06."}, "notes": ["The layer's values leave out spin–orbit coupling.", "The shortest contact between the crystal's layers is Br–Br.", "The layer was relaxed with about 14 Å of vacuum between its images, keeping its symmetry, and wasn't tested for distortions or unstable vibrations. Its cell is converged to about 0.3% by its stress, with any steps made between relaxations in fixed cells.", "The space group and the ground state are the bulk crystal's, as are the sizes of the errors in the later notes, though their warnings about the method hold for the layer too.", "The remaining notes are on the crystal's structure and ground state.", "The gap in r²SCAN+rVV10 is typically 20 to 30% too narrow, by our tests."], "caution": "Some of these results are doubtful; see the notes after them.", "values": {"exfoliation_energy_meV_per_Å2": 12.8, "exfoliation_energy_meV_per_atom": 33, "layer_band_gap_eV": 3.8, "layer_gap_is_direct": false, "layer_least_direct_gap_eV": 4.28, "layer_valence_top_at": "Γ", "layer_conduction_bottom_at": "M", "layer_band_gap_hse06_eV": 4.08, "layer_ionisation_energy_eV": 6.58, "layer_electron_affinity_eV": 2.78, "layer_magnetic_order": "none", "layer_thickness_between_outermost_nuclei_Å": 6.15, "layer_strain_when_freed_percent": 0.0, "layer_spacing_in_the_crystal_Å": 9.39, "shortest_contact_between_layers_Å": 3.93}, "structure": {"free_layer": {"layer_group_in_its_standard_setting": "p-3m1", "cell": {"a": 3.842, "b": 3.842, "gamma": 120.0}, "columns": ["element", "x", "y", "height_Å"], "atoms": [["Mg", 0.6667, 0.3333, -1.583], ["Mg", 0.3333, 0.6667, 1.583], ["Se", 0.0, 0.0, 0.0], ["Br", 0.3333, 0.6667, -3.074], ["Br", 0.6667, 0.3333, 3.074]], "relaxed_in": "r²SCAN+rVV10"}, "bulk_crystal": {"cell": {"a": 3.842, "c": 28.182}, "sites": [["Mg", "6c", 0, 0, 0.3895], ["Se", "3a", 0, 0, 0], ["Br", "6c", 0, 0, 0.2243]], "relaxed_in": "r²SCAN+rVV10", "starting_structure": "a calculated one from the Alexandria database"}}, "ground_state": {"method": "r²SCAN+rVV10", "program": "dft", "energy_above_hull_meV_per_atom": 2, "magnetic_order": "none"}, "notes_on_the_results": {"notes": ["Where the edges lie is less sure than the gap, since other valleys may come close.", "In HSE06, by the DFT code, at the same positions and without spin–orbit coupling, the layer's gap is 4.08 eV, indirect by 0.40 eV. The crystal's gap in HSE06 is 4.02 eV."]}, "run_times": {"this_property": ["r²SCAN+rVV10 single point, 5 runs (5 atoms): from 4 s (36 k-points, cell with vacuum) to 7 s (108 k-points) on 4 vCPUs (AMD EPYC), summing to 26 s.", "r²SCAN+rVV10 relaxation in a fixed cell (5 atoms, 36 k-points, cell with vacuum, 2 steps): 6 s on 4 vCPUs (AMD EPYC).", "r²SCAN+rVV10 single point with band energies, 3 runs (5 atoms, 36 k-points, cell with vacuum): from 6 s (bands at 42 k-points) to 8 s (bands at 45 k-points) on 4 vCPUs (AMD EPYC), summing to 21 s.", "HSE06 single point with band energies, 2 runs (5 atoms, bands at 3 k-points): 8 s (49 k-points) and 13 s (25 k-points, cell with vacuum) on 16 vCPUs (AMD EPYC).", "Together these used 9.1 vCPU-minutes."]}}